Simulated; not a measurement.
{"formula": "Mn2HfSe4", "space_group": "P4_122", "property": "refractive index and optical absorption", "method": {"name": "r²SCAN by independent particles, moved to HSE06's gap, without excitons, local fields, phonons or spin–orbit coupling", "program": "dft", "known_error": "We have no test on magnets, and in our tests on 54 other crystals with direct gaps over 1.2 eV, it missed the refractive index measured below the gap by 3% on average."}, "notes": ["In a magnet one shift for all transitions is crude, and those within an ion's own shell, which colour many such crystals, are missing.", "HSE06 can hold up moments and open a false gap in a compound that is really a metal, as many with one d electron or a mixed valence are.", "The onsets share the error of HSE06's gap. In our tests on eight chalcogenides of divalent manganese, HSE06 missed the measured gap by 0.3 eV on average, and was about 1 eV too narrow in the one oxide.", "The remaining notes are on the crystal's structure and ground state.", "r²SCAN can choose the wrong magnetic order, or give one to a crystal that really has none."], "caution": "Some of these results are doubtful; see the notes after them.", "values": {"refractive_index_at_long_wavelengths": 2.82, "electronic_permittivity": 7.94, "refractive_index_at_589_nm": 3.3, "refractive_index_at_589_nm_by_polarisation": {"across c": 3.31, "along c": 3.29}, "birefringence_at_long_wavelengths": 0.011, "birefringence_at_589_nm": 0.016, "abbe_number": null, "onset_of_direct_absorption_at_1_per_μm_eV": 1.95, "onset_above_band_gap_eV": 0.84, "onset_of_direct_absorption_at_10_per_μm_eV": 2.6, "direct_absorption_at_589_nm_per_μm": 2.1, "efficiency_of_an_ideal_solar_cell_0.5_μm_thick_by_direct_absorption_percent": 17.1}, "structure": {"cell": {"a": 7.827, "c": 10.983}, "sites": [["Mn", "4a", 0, 0.2482, 0], ["Mn", "4c", 0.249, 0.249, 0.375], ["Hf", "4b", 0.5, 0.2378, 0], ["Se", "8d", 0.014, 0.2507, 0.7546], ["Se", "8d", 0.255, 0.4861, 0.9931]], "relaxed_in": "r²SCAN", "starting_structure": "a calculated one from the Alexandria database"}, "ground_state": {"method": "r²SCAN", "program": "dft", "energy_above_hull_meV_per_atom": 42, "magnetic_order": "ferrimagnetic"}, "notes_on_the_results": {"notes": ["Every transition is moved up by 0.56 eV, which makes the least direct gap 1.26 eV, as in HSE06. The band gap in HSE06 is 1.11 eV, and without a phonon or the flip of a spin nothing is absorbed between the two.", "The transition across r²SCAN's least direct gap, at Γ, is weak: its Kane energy 2|p|²/m is 0.62 eV, as a mean over polarisations (0.57 across c and 0.72 along c). That is summed over the 3 transitions within about 0.03 eV of the lowest. The first transition at that point whose mean Kane energy is 1 eV or more lies 1.41 eV higher.", "Direct absorption that is under 1 per μm, but can still matter in a thick piece, begins at the least direct gap of 1.26 eV.", "Some polarisation reaches 1 per μm at 1.74 eV, and at 1.98 eV all of them do, a spread of 0.24 eV. By axis, it is first reached at 1.98 eV across c and 1.74 eV along c.", "Up to 8 eV, the mean ε₂, smoothed by 0.1 eV, has peaks of 9.2 at 3.6 eV, 7.5 at 5.6 eV and 8.0 at 6.8 eV.", "Light of 589 nm lies above the direct gap, so the index there is the real part of a complex one, which we haven't tested and which can change fast with the wavelength. The mean index rises by 0.4344 from 656 to 486 nm, for an Abbe number of 5.3, which doesn't count, since the crystal absorbs at or near those wavelengths.", "Sunlight (AM1.5G) offers 44.0 mA/cm² above the band gap of 1.11 eV, of which a film 500 nm thick on a mirror, with no reflection at its front, absorbs 23.3 by direct transitions. With only the radiative loss of a perfect absorber with that gap, a film's efficiency would be 17.1%.", "The remaining notes are on the crystal's structure and ground state.", "Without a U, the gap in r²SCAN of a compound with moments on an open d shell can be several times too narrow."]}, "run_times": {"this_property": ["HSE06 single point with band energies (28 atoms, 8 k-points, bands at 3 k-points, spin-polarised): 2.9 min on 32 vCPUs (AMD EPYC).", "r²SCAN single point with independent-particle optics (28 atoms, 64 k-points, 423 bands, k·p interpolation between the k-points, spin-polarised): 5.2 min on 16 vCPUs (Intel Xeon).", "r²SCAN single point with independent-particle optics (28 atoms, 64 k-points, 1 k-point for the optics, 101 empty bands, spin-polarised): 3.5 min on 16 vCPUs (Intel Xeon).", "Together these used 3.8 vCPU-hours."]}}